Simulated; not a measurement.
{"material": "amorphous Al₄₇Si₄₆La₇ oxide", "family": "silicate, aluminate and oxynitride glasses", "design": {"Al": 47, "Mg": 0, "Sr": 0, "La": 7, "Y": 0, "Sc": 0, "Ta": 0, "Ti": 0, "nitrogen": 0}, "nominal_atomic_percent": {"Al": 17.22, "Si": 16.85, "La": 2.56, "O": 63.37}, "method": "A learned potential (a NEP fitted to r²SCAN) cooled 16 melts of about 400 atoms from 3660 K at 7 K/ps in LAMMPS. Anions were kept from pairing in the melts, and any percentage of N in the name is of the anions. The densities and neighbours are the potential's, at 300 K, over the 16 that stayed amorphous. The mean coordination counts the anions around a cation, which lie within 2.4 Å of Al, 3.2 Å of La and 2.1 Å of Si. The neighbours are counted in the same way. The rest are means over small cells, which the potential quenched faster. r²SCAN in the DFT code relaxed the atoms without spin, in a cell whose volume the potential had set, and HSE06 was run on the result. A gap lies between a cell's highest filled and lowest empty levels at Γ, so tail and defect states count. The formation energy is from the elements' crystals and O₂ and N₂ molecules, with no correction. The quench is many orders of magnitude faster than any real melt's, and the glass has no hydrogen or pores, so a deposited film may be denser or lighter. This composition may crystallise or unmix when it is really melted.", "check_against_measurements": {"summary": "This method's density was compared with 56 measurements on bulk silicate, aluminate and oxynitride glasses, of which 23 were new after the potential's last refit. It was 4% low on average and 11% low at worst, in the only glass with Ta, and a change between two glasses was off by 3.7% (root mean square). Only one glass had Ti, and every one with nitrogen also had Mg, Sr, Sc, Y or La. The number density is the same quantity over the known mean mass, so it has the same errors. No deposited film was compared, and nor was any gap, formation energy or coordination number.", "properties": {"density": {"bar": "met", "least_change_taken_as_resolved": "8%"}, "number density": {"bar": "met", "least_change_taken_as_resolved": "8%"}}}, "density_g_per_cm3": {"mean": 2.79, "standard_error": 0.014}, "atoms_per_nm3": {"mean": 72.81, "standard_error": 0.364}, "mean_coordination": {"mean": 4.336, "standard_error": 0.011}, "formation_energy_ev_per_atom": {"mean": -3.054, "standard_error": 0.004}, "r2scan_gap_ev": {"mean": 4.237, "standard_error": 0.142}, "hse06_gap_ev": {"mean": 5.664, "standard_error": 0.118}, "each_glass_density_g_per_cm3": [2.751, 2.835, 2.863, 2.805, 2.776, 2.721, 2.821, 2.769, 2.788, 2.861, 2.751, 2.734, 2.718, 2.91, 2.721, 2.816], "neighbours": {"Al": {"O": {"number": 4.241, "distance_angstrom": 1.801}}, "La": {"O": {"number": 7.159, "distance_angstrom": 2.603}}, "Si": {"O": {"number": 4.004, "distance_angstrom": 1.631}}}, "small_cells": {"asked": 6, "relaxed": 6, "with_hse06": 6, "whose_relaxation_ended_early": 0, "with_crystalline_order": 0}, "run_times": ["a learned potential's quench at 7 K/ps in LAMMPS, 4 melts to a run, 4 runs (399 to 401 atoms): 4,116 to 4,757 s each on 4 vCPUs (AMD EPYC).", "a learned potential's quench of 6 small cells in LAMMPS (82 atoms): 226 s on 4 vCPUs (AMD EPYC).", "r²SCAN relaxation, 6 runs (79 to 82 atoms): 27 to 59 s each on 16 vCPUs (AMD EPYC).", "r²SCAN single point, 6 runs (79 to 82 atoms): 5 to 7 s each on 16 vCPUs (AMD EPYC).", "HSE06 single point, 6 runs (79 to 82 atoms): 12 to 22 s each on 16 vCPUs (AMD EPYC)."]}